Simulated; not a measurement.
{"step": "Rh(CH2CHCH2)3* + O* → Rh(CH2CHCH2)2(CH2CHCH)* + OH*", "face": "Rh(111)", "about": "Part of a network of reactions for the thermal atomic layer deposition of Rh on itself. The slab was cut from the crystal at rev-vdW-DF2's lattice (a = 3.811 Å), and is 6.6 Å thick, with its lowest 50% of atoms held. In rev-vdW-DF2's tests of this slab with Cl, CO and an adatom, a finer k-mesh than the energies' moved an energy of adsorption by up to 0.01 eV (0.6%), a wider cell (where the site was the same) by 0.04 eV (2.1%), and more held layers by 0.06 eV (3.0%), where the percentages are of those energies' mean size. The clean slab has no moment in rev-vdW-DF2, but r²SCAN+rVV10 has a magnetic state that is 3 meV an atom lower, which isn't used.", "method": "Plane-wave PAW DFT in our DFT code. rev-vdW-DF2 made the structures and vibrations, from starts that learned potentials proposed, and r²SCAN+rVV10, optB88-vdW and RPBE are single points on those structures. optB88-vdW is close kin to rev-vdW-DF2, so their agreement shows little, and RPBE has no dispersion, so it binds large fragments too weakly. A star marks what is adsorbed. Each fragment is alone in its cell on a clean face, where a film that grows is crowded and rough. Energies are electronic, with no zero-point energy unless they say so. The slab is Rh100, with its lowest 50 atoms held, in a cell of 1.57 nm² by 27.5 Å, with a dipole correction. Its k-mesh is 2×2 shifted for structures and 3×3 for energies, which are extrapolated from a Gaussian smearing of 0.2 eV. Each energy had a search for lower electronic states. rev-vdW-DF2's also tested for a magnet, and the other methods have spin only where it found one. Wavenumbers are with the slab held still, so by the reduced mass the stretch of a bond to one of its atoms is too low, by up to about half where that atom is much the lighter. Reactants and products are each at their lowest found, and apart, from runs that aren't among those timed here. For a metal complex that any cycle doses, a whole silane, H2, O2, O3 and N2O, that is only among the forms in which it lands from the gas. Atoms count as bonded within 1.22 times the sum of their covalent radii plus 0.1 Å, and hollows of different stacking aren't told apart.", "search": "The learned potential PET-MAD began 18 scans and 40 guesses with the bonds half made, and refined the lowest, which it also tried at 24 other places. Another learned potential climbed from 32 copies of the lowest tops. A second search began from a low pose of Rh(CH2CHCH2)3* that DFT had relaxed. DFT tried 6 of the lowest paths, and a lower one may exist. Moves between sites and conformers are taken to be faster than the step. One calculator jumped between all these structures, which is the likely cause of any warning on its trajectory's energy.", "known_errors": ["Against 15 barriers of small molecules on Ru, Rh, Ir and NiAl, derived from measurements (three are those of functionals that match molecular beams, one of them RPBE), the mean absolute error was 0.41 eV (46% of the mean size) in rev-vdW-DF2, 0.50 (55%) in r²SCAN+rVV10, 0.35 (39%) in optB88-vdW and 0.16 (18%) in RPBE. On average rev-vdW-DF2 put the 7 from the gas 0.56 eV (77%) too low, the 5 splittings on the surface 0.29 eV (31%) too low and the 3 recombinations 0.28 eV (22%) too high. In rev-vdW-DF2, 29 differences between them of over 0.2 eV (0.87 on average) were 58% off, and 86% had the right sign. So rev-vdW-DF2 missed our pass mark (0.2 eV and 25%, with differences under 50% off and 85% right in sign). RPBE met it. Trends between faces are barely tested. No measured case had a halogen, a precursor or a large ligand, or was on Mo or a silicide.", "In all 26 whole reactions that were checked against tabulated enthalpies (of metal halides, carbonyls and RuO₄), all four methods put the way from the gaseous precursor to the film too far uphill, by a mean 1.6 to 1.9 eV a molecule (47% to 57% of the mean size). Their spread doesn't show this error, and how it's shared among the steps is unknown.", "A random 162 steps were searched again on PET-MAD alone, about three times as hard and from another seed. In rev-vdW-DF2 its top was over 0.1 eV lower (about 14% of a typical barrier) in 24, and that much higher in 11. Only 10 of the lower ones were converged saddles that lead to the products, and those were at most 0.5 eV lower.", "As a test of the program alone, VASP made r²SCAN+rVV10 single points on the same structures for 1099 steps of smaller fragments without spin. Its barriers differed from our DFT code's by a mean 0.004 eV (0.6% of their mean size), and by at most 0.03."], "outcome": "The top is a saddle that was converged on DFT's forces, with a negative curvature along its mode. DFT relaxations from its two sides gave the structures before and after it. Those could stop at 0.05 eV/Å, so either may be a shelf and no true minimum.", "top_above_the_reactants_eV": {"rev-vdW-DF2": 1.11, "r²SCAN+rVV10": 1.18, "optB88-vdW": 1.14, "RPBE": 1.12, "range": "0.07 eV, 6% of their mean size (0.07 eV without RPBE)"}, "reaction_energy_eV": {"rev-vdW-DF2": -0.49, "r²SCAN+rVV10": -0.58, "optB88-vdW": -0.45, "RPBE": -0.44, "range": "0.14 eV, 29% of their mean size (0.13 eV without RPBE)", "signs": "agree"}, "rates": {"about": "By transition-state theory, at kT/h over the highest in free energy of the top and the two sides, with no tunnelling, diffusion or count of equivalent paths. Where two fragments meet, a constant is per site, and is to be multiplied by both coverages. The adsorbate's atoms vibrate harmonically on a rigid slab, with imaginary modes and those under 50 cm⁻¹ raised to that, which understates the entropy of what is loosely bound.", "°C": [200, 300, 400], "forward": {"rev-vdW-DF2_zero_point_change_to_the_top_eV": -0.14, "rev-vdW-DF2_prefactor_over_the_top_at_300_°C_per_s": "3.3e+13", "log10_rate_constant_per_s": {"rev-vdW-DF2": [3.1, 5.0, 6.4], "r²SCAN+rVV10": [2.4, 4.4, 5.9], "optB88-vdW": [2.8, 4.7, 6.1], "RPBE": [3.0, 4.9, 6.3], "range": [0.7, 0.6, 0.5], "range_without_RPBE": [0.7, 0.6, 0.5]}}, "backward": {"rev-vdW-DF2_zero_point_change_to_the_top_eV": -0.11, "rev-vdW-DF2_prefactor_over_the_top_at_300_°C_per_s": "6.8e+12", "log10_rate_constant_per_s": {"rev-vdW-DF2": [-3.0, -0.3, 1.7], "r²SCAN+rVV10": [-4.7, -1.6, 0.5], "optB88-vdW": [-2.9, -0.2, 1.8], "RPBE": [-2.6, 0.1, 2.0], "range": [2.1, 1.7, 1.5], "range_without_RPBE": [1.8, 1.4, 1.3]}}}, "in_rev-vdW-DF2": {"apart": {"Rh(CH2CHCH2)3*": "Rh to 3 Rh; C to 1 Rh (×3); C to 2 Rh; H to 1 Rh", "O*": "O to 3 Rh", "Rh(CH2CHCH2)2(CH2CHCH)*": "Rh to 3 Rh; C to 1 Rh (×6)", "OH*": "O to 3 Rh"}, "along_the_path": {"before": {"eV_against_the_top_on_the_structures_mesh": -1.04, "parting_C23–H24_Å": 1.1, "forming_H24–O26_Å": 2.39, "bonded": "Rh to 3 Rh; C to 1 Rh (×4); O to 3 Rh"}, "top": {"eV_against_the_top_on_the_structures_mesh": 0.0, "parting_C23–H24_Å": 1.35, "forming_H24–O26_Å": 1.35, "bonded": "Rh to 3 Rh; C to 1 Rh (×5); O to 3 Rh"}, "after": {"eV_against_the_top_on_the_structures_mesh": -0.97, "parting_C23–H24_Å": 3.21, "forming_H24–O26_Å": 0.97, "bonded": "Rh to 3 Rh; C to 1 Rh (×5); O to 3 Rh"}}, "at_the_top": {"bonds_to_the_slab_Å": {"Rh1–Rh(s)": [2.56, 2.61, 2.72], "C7–Rh(s)": [2.12], "C10–Rh(s)": [2.13], "C13–Rh(s)": [2.41], "C18–Rh(s)": [2.09], "C23–Rh(s)": [2.16], "O26–Rh(s)": [2.04, 2.05, 2.36]}, "own_bonds_Å": {"Rh1–C2": 2.21, "Rh1–C5": 2.37, "C2–C5": 1.41, "C5–C7": 1.47, "C10–C13": 1.44, "Rh1–C15": 2.11, "C13–C15": 1.45, "Rh1–C21": 2.23, "C18–C21": 1.48, "Rh1–C23": 2.12, "C21–C23": 1.43, "C23–H24": 1.35}, "bader_charge_e": -0.78, "bader_charges_e": {"Rh1": 0.37, "C2": -0.09, "C5": -0.06, "C7": -0.1, "C10": -0.12, "C13": -0.09, "C15": -0.08, "C18": -0.11, "C21": -0.05, "C23": -0.33, "O26": -0.84}, "work_function_eV": {"clean": 5.42, "with_it": 4.52}, "d_band_centre_of_the_bonded_atoms_when_clean_eV": -1.77, "largest_move_of_a_slab_atom_Å": 0.36, "wavenumbers_cm-1": "1399i 62 73 82 91 114 140 158 168 197 207 222 245 264 286 299 341 349 363 390 398 406 425 468 497 507 519 526 610 616 712 732 737 755 805 861 881 894 897 918 932 949 950 970 972 974 984 993 1053 1125 1157 1165 1173 1187 1222 1299 1346 1349 1361 1376 1404 1407 1431 1470 2841 2889 2947 2947 2959 2969 2977 2992 3009 3014 3015 3037 3054 3094", "structure_Å": "Rh1 0.00 0.00 2.11; C2 0.53 1.27 3.84; H3 -0.36 1.47 4.43; H4 1.34 0.78 4.38; C5 0.87 2.10 2.75; H6 1.92 2.09 2.44; C7 0.09 3.25 2.25; H8 0.68 4.18 2.35; H9 -0.89 3.38 2.72; C10 2.96 -2.38 2.20; H11 4.03 -2.26 2.37; H12 2.60 -3.41 2.35; C13 2.13 -1.34 2.74; H14 2.66 -0.44 3.07; C15 0.80 -1.56 3.29; H16 0.35 -2.53 3.04; H17 0.67 -1.28 4.34; C18 -2.85 -1.58 2.21; H19 -2.57 -2.58 2.56; H20 -3.92 -1.42 2.45; C21 -2.05 -0.50 2.84; H22 -1.91 -0.62 3.93; C23 -1.95 0.81 2.29; H24 -3.04 1.39 1.74; H25 -1.81 1.65 2.99; O26 -4.09 2.20 1.47; Rh(s) -0.33 -1.53 0.02; Rh(s) -1.68 0.86 0.15; Rh(s) 1.09 0.88 -0.04; Rh(s) -0.27 3.19 0.15; Rh(s) 2.35 -1.50 0.35; Rh(s) -3.00 -1.53 0.12; Rh(s) -5.72 3.17 0.05; Rh(s) -4.40 0.82 -0.01; Rh(s) -3.01 3.19 0.03"}}, "notes": ["Whatever has over nine atoms other than H is in a wider cell than the rest. Each energy is taken against its own cell's clean slab."], "run_times": ["a search for a fragment's poses with the learned potential PET-MAD (125 atoms): 641 s on 16 vCPUs (AMD EPYC).", "a search for a step's saddles with the learned potential PET-MAD, 2 runs (126 atoms): 2,602 to 2,875 s each on 16 vCPUs (AMD EPYC, AMD EPYC 9755).", "rev-vdW-DF2 search for a saddle and its ends in our DFT code, with the learned potential PET-MAD choosing the steps, 2 runs (126 atoms): 4,286 to 13,353 s each on 16 vCPUs (AMD EPYC, AMD EPYC 9755).", "rev-vdW-DF2 relaxation of a slab in our DFT code (100 atoms): 59 s on 16 vCPUs (AMD EPYC).", "rev-vdW-DF2 single point on a slab in our DFT code, with a search for lower electronic states, 3 runs (100 to 126 atoms): 39 to 2,258 s each on 16 vCPUs (AMD EPYC, AMD EPYC 9755).", "r²SCAN+rVV10 single point on a slab in our DFT code, with a search for lower electronic states, 2 runs (100 to 126 atoms): 298 to 965 s each on 16 vCPUs (AMD EPYC, AMD EPYC 9755).", "optB88-vdW single point on a slab in our DFT code, with a search for lower electronic states, 2 runs (100 to 126 atoms): 86 to 374 s each on 16 vCPUs (AMD EPYC, AMD EPYC 9755).", "RPBE single point on a slab in our DFT code, with a search for lower electronic states, 2 runs (100 to 126 atoms): 68 to 233 s each on 16 vCPUs (AMD EPYC, AMD EPYC 9755).", "searches for saddles and their ends with a learned potential, and not DFT (126 atoms): 35 s on one shared H100.", "rev-vdW-DF2 force constants of an adsorbate by finite differences in our DFT code, 5 runs (126 atoms): 1,869 to 3,097 s each on 16 vCPUs (AMD EPYC 9755, Intel Xeon 6975P-C)."]}